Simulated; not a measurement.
{"formula": "HfRhSi", "space_group": "Pnma", "property": "Bader charges", "method": {"name": "r²SCAN, with Bader's analysis of the density", "program": "our DFT code", "known_error": "In our tests on over 100 crystals, our DFT code's and VASP's mean charges of an element differed by 0.01 e in the median, and by about 0.3 e at most, in perchlorates, where our DFT code's match a calculation with all the electrons."}, "notes": ["A Bader charge is not an oxidation state: in a salt it's usually smaller, and in an alloy it also counts how the atoms share the space.", "Our own script averages the atoms' charges, and gives any maximum of the density on a bond between two like atoms of a non-metal or metalloid to those atoms.", "Electrons between the atoms, as in an electride, count as an atom's unless the density has a maximum there.", "The values leave out spin–orbit coupling."], "values": {"mean_charges_e": {"Hf": 1.68, "Rh": -1.27, "Si": -0.41}, "mean_basin_volumes_Å3": {"Hf": 13.3, "Rh": 18.6, "Si": 14.9}}, "structure": {"cell": {"a": 6.491, "b": 3.899, "c": 7.407}, "sites": [["Hf", "4c", 0.0198, 0.25, 0.1854], ["Rh", "4c", 0.1489, 0.25, 0.5663], ["Si", "4c", 0.2738, 0.25, 0.8835]], "relaxed_in": "r²SCAN", "starting_structure": "a calculated one from the Materials Project"}, "ground_state": {"method": "r²SCAN", "program": "our DFT code", "energy_above_hull_meV_per_atom": 0, "magnetic_order": "none"}, "run_times": {"this_property": ["Our DFT code, r²SCAN single point with Bader charges (12 atoms, 480 k-points): 67 s on 4 vCPUs (AMD EPYC)."]}}